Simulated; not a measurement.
{"formula": "Tl2PdBrCl3", "space_group": "Amm2", "property": "relaxed structure and formation energy", "method": {"name": "r²SCAN+rVV10", "program": "our DFT code"}, "notes": ["A learned potential took the relaxation's first steps, and DFT finished it. No distortion of lower symmetry was looked for, except any that an order of spins or orbitals brings, so the crystal may be unstable against one.", "The values with spin–orbit coupling rest on a further run, with no atom moved. All the others leave it out. In our tests on six compounds, our DFT code and VASP differed by 0.01 eV per atom on average in the coupling's effect on the formation energy.", "The hull is built from a list of measured and predicted phases of these elements, in the same method. Most of those were relaxed by a learned potential and then loosely by DFT, which in a few left the potential's cell as it was.", "In our tests the cohesive energies of 22 transition metals missed by 0.4 eV per atom on average, and a compound carries its elements' errors in proportion.", "Without spin–orbit coupling, which lowers free atoms of Tl, Pb, Bi and Po, the cohesive energy is too high.", "A label such as Cl1 counts that element's sites, in the structure's order.", "Our list of phases has no other structure of this formula, so none was compared."], "caution": "Some of these results are doubtful; see the notes after them.", "structure": {"cell": {"a": 4.167, "b": 10.334, "c": 9.893}, "sites": [["Tl", "4d", 0, 0.2417, 0], ["Pd", "2b", 0.5, 0, 0.2513], ["Br", "2b", 0.5, 0, 0.498], ["Cl", "2b", 0.5, 0, 0.0157], ["Cl", "4e", 0.5, 0.2239, 0.2508]], "relaxed_in": "r²SCAN+rVV10", "before_relaxation": {"source": "a calculated one from the Open Quantum Materials Database", "space_group": "Amm2", "cell": {"a": 4.288, "b": 10.477, "c": 10.147}, "sites": [["Tl", "4d", 0, 0.2415, 0], ["Pd", "2b", 0.5, 0, 0.2494], ["Br", "2b", 0.5, 0, 0.4918], ["Cl", "2b", 0.5, 0, 0.0188], ["Cl", "4e", 0.5, 0.2224, 0.2494]]}}, "values": {"formation_energy_eV_per_atom": -0.941, "energy_above_hull_meV_per_atom": 12, "cohesive_energy_eV_per_atom": 3.02, "band_gap_eV": 0.84, "gap_is_direct": false, "least_direct_gap_eV": 1.49, "density_g_per_cm3": 5.47, "volume_Å3_per_atom": 30.43, "magnetic_order": "none", "formation_energy_with_spin_orbit_eV_per_atom": -0.889, "band_gap_with_spin_orbit_eV": 0.82, "least_direct_gap_with_spin_orbit_eV": 1.41, "dimensions_of_bonding": 3, "is_polar": true, "nearest_neighbours_Å": {"Pd–Cl": 2.31, "Pd–Br": 2.44, "Tl–Cl": 3.25}, "neighbours": {"Tl": "6 Cl (4 at 3.25 and 2 at 3.26 Å) and 2 Br at 3.39 Å [TlCl₆Br₂ cube]", "Pd": "3 Cl (2 at 2.31 and 1 at 2.33 Å) and 1 Br at 2.44 Å [PdCl₃Br square]", "Br": "1 Pd at 2.44 Å and 4 Tl at 3.39 Å", "Cl1": "1 Pd at 2.33 Å and 4 Tl at 3.26 Å", "Cl2": "1 Pd at 2.31 Å and 4 Tl at 3.25 Å"}, "lowest_mixture_of_other_formulas": [{"formula": "Tl3PdCl5", "space_group": "Pbca", "share_of_atoms": 0.771, "formation_energy_eV_per_atom": -1.075, "structure_is_from": "the Materials Project"}, {"formula": "PdBr2", "space_group": "P2_1/c", "share_of_atoms": 0.143, "formation_energy_eV_per_atom": -0.4, "structure_is_by_analogy": true}, {"formula": "Tl3PdBr5", "space_group": "Pbca", "share_of_atoms": 0.086, "formation_energy_eV_per_atom": -0.781, "structure_is_from": "the Materials Project"}], "energy_above_that_mixture_meV_per_atom": 12}, "notes_on_the_results": {"notes": ["Through its 2 Br and 6 Cl, Tl shares faces with 2 Tl, edges with 4 Tl and 4 Pd, and corners with 8 Tl. Through its 1 Br and 3 Cl, Pd shares edges with 8 Tl.", "The formation energy is relative to hcp Tl, fcc Pd (ferromagnetic in r²SCAN+rVV10, unlike the real metal; the moments lower that metal by about 10 meV per Pd atom), solid Br₂ and Cl₂ molecules.", "No moments survive from a start with parallel spins.", "The band gap is indirect, from Γ to the zone-boundary point k = (0, 1, 0). The least direct gap lies at a point near k = (0.16, 1, 0). Here k is in the reciprocal axes of the conventional cell.", "In our tests on compounds of Rh, Ir, Pd, Pt or Au with oxygen or a halogen, so narrow a gap in r²SCAN+rVV10 was typically 45 to 65% narrower than HSE06's, which may itself be too wide."], "on_the_method": {"known_error": "On compounds with a large volume per atom in our tests, it missed measured formation enthalpies by 0.06 eV per atom and volumes by 1.7% on average. Its competing phases and elements may have used any of our builds. Put on one zero, their energies agreed within 0.13 meV per atom in nine of ten, but about one magnetic run in fifty ended in another state."}}, "run_times": {"relaxation_and_ground_state": ["The learned potential PET-MAD, first guess at the structure, which DFT may not use (7 atoms): 9 s on 4 vCPUs (AMD EPYC).", "Our DFT code, r²SCAN+rVV10 single point, 3 runs (7 atoms): from 16 s (48 k-points, spin-polarised) to 21 s (192 k-points) on 4 vCPUs (Intel Xeon), summing to 54 s.", "Our DFT code, r²SCAN+rVV10 relaxation, 2 runs (7 atoms): 17 s (80 k-points, 2 steps) and 27 s (48 k-points, 8 steps) on 4 vCPUs (Intel Xeon).", "Our DFT code, r²SCAN+rVV10 relaxation (7 atoms, 180 k-points, 2 steps): 9 s on 16 vCPUs (Intel Xeon).", "Our DFT code, r²SCAN+rVV10 single point with band energies (7 atoms, 120 k-points, bands at 121 k-points): 13 s on 16 vCPUs (Intel Xeon).", "Our DFT code, r²SCAN+rVV10 single point with band energies, 2 runs (7 atoms, 120 k-points): 13 s (bands at 7 k-points) and 18 s (bands at 15 k-points) on 4 vCPUs (Intel Xeon).", "Our DFT code, r²SCAN+rVV10+SOC single point with band energies (7 atoms, 54 k-points, bands at 12 k-points): 6 s on 16 vCPUs (AMD EPYC).", "Together these used 17 vCPU-minutes."]}}